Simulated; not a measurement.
{"material": "amorphous ZnSnO₃", "defect": "interstitial Co", "method": "These results are calculated by density functional theory, in the hybrid HSE06 unless a key names another functional. The film is modelled by 6 periodic cells, with no surface, which were chosen from 8 for a low energy and a wide gap. First the learned potential PET-MAD-S 1.6 quenched them from the melt at about 60 K/ps, with springs to keep hot anions from pairing. r²SCAN then aged each by keeping whichever of over 100 local disturbances lowered it, and r²SCAN+rVV10 relaxed it to zero stress. Plain r²SCAN then relaxed its atoms once more. Each site is a random hollow of a cell. The film only relaxes about the defect, and isn't melted or annealed with it, so an impurity that was there during growth may be bonded otherwise. The search can move the defect by a bond or more, and to another place at each charge. Our plane-wave PAW DFT code relaxed each charge at fixed volume and spin, first in r²SCAN (500 eV) from distorted starts and from the neighbouring charges' structures, and then in HSE06 (450 eV) from the best of those, and at some sites also from the bond that two holes make in the cell with nothing added, at the k-point (¼, ¼, ¼), with Γ too for the band edges. Spin–orbit coupling and zero-point motion are left out. Charged cells have Kumagai and Oba's correction, and vertical levels that of Gake et al., both in our own code, with the film's dielectric constants from perturbation theory in r²SCAN, at Γ in one to three of its cells. A carrier that is trapped away from the defect gets a point charge of its own, even in a neutral cell. Where such a neutral has one pair and no spin, the defect's point charge is shifted by the dipole of the ions' moves. With a distant carrier the correction is rough, and can be off by more than the error stated below.", "known_error": "In our tests, mostly on vacancies, H and main-group guests in oxides and nitrides, a site's thermodynamic level in HSE06 moved by 0.05 eV in VASP at the same structures (root mean square), by 0.2 in a cell four times as large, and by 0.2 with 60% more starts, which moved a mean of six sites by 0.1. Most hardly moved, and a few by 1 eV or more. Those starts moved HSE06's vertical levels by 0.4 eV, and formation energies in both HSE06 and r²SCAN by 0.2, apart from two sites in Si₃N₄. Where we compared them, HSE06's gaps of such cells lay from about 1.5 eV under measured ones (SiO₂ and AlN) to about 1 over (Nb₂O₅), so whether a level near an edge is in a real film's gap isn't settled.", "check_against_measurements": "In HSE06, eleven vertical levels in amorphous oxides were 0.9 eV from measured absorption, photoemission and detrapping energies (root mean square), which misses our bar of 0.6, though an absorption also has the attraction that these leave out. The error in a change was 1.2 eV, against 2.1 for predicting none. HSE06's thermodynamic levels in two silicate glasses failed against redox potentials in melts: under 80% of pairs were in order, and changes were worse than predicting none. A melt compensates each charge and these cells don't, and the errors follow the defect's charge, by about 1 eV for each unit.", "definitions": "A level is the Fermi level at which two relaxed charges are equal in energy, whatever barrier lies between them. A vertical level keeps the atoms of its first charge, and has no attraction between electron and hole. Each method's edges are its own highest filled and lowest empty levels of the same cell with nothing added. They can be tail states, and they and the film's own traps can lie on the miscoordinated atoms that a fast quench leaves. U is the level at which a charge gains an electron less that at which it loses one. It is given only at sites where every carrier is on or beside the defect, and the spin on the Co changes in both steps with no bond between anions made or broken, so its mean needn't be the difference of the mean levels. A carrier counts as spread if under about half of it lies in a sphere of 15 atoms' volume. So small a cell can't hold a shallow, hydrogen-like state. A state with no unpaired electron is spin-restricted. Each method has its own state of each charge, which is the lowest that it found before any correction, except that one with a spread carrier has to be 0.7 eV lower to count, and one with a carrier trapped elsewhere 0.5 eV. Charges that weren't tried can be lower, as the film itself can trap further carriers. A bond is any contact within 0.45 Å of the covalent radii's sum that no third atom bridges at over 80°. But two cations, or two anions, that have two N or O neighbours in common count as bonded only if they share a filled orbital near the gap. Formation energies have the Fermi level at the method's own valence edge, and exchange atoms with fcc Co. They leave out what the glass itself gained, where undoing the defect shows a gain. If the Co held all the change, its formal valence would be the charge. An atom's spin or share is that in its Voronoi cell. Where a state lists contacts between the film's cations, two that have an N or O neighbour in common appear only if they share a filled orbital near the gap. A real bond can be missing from that list.", "charges_tried": ["+4", "+3", "+2", "+1", "0"], "site": "3 of 6", "place_angstrom": [0.54, 5.12, 1.59], "the_host_cells_atoms_by_number_of_bonds_in_r2scan": {"O": {"2": 1, "3": 41, "4": 21}, "Sn": {"5": 8, "6": 13}, "Zn": {"3": 1, "4": 14, "5": 4, "6": 2}}, "structure_before_relaxing_made_from_the_r2scan_host": {"lattice_angstrom": [[10.747, 0.144, -0.182], [0.147, 10.526, 0.049], [-0.184, 0.046, 11.18]], "positions_angstrom": {"O1": [6.82, 2.32, 3.03], "O2": [4.35, 3.52, 1.99], "O3": [1.56, 0.94, 6.04], "O4": [7.08, 4.97, 2.16], "O5": [7.14, 5.18, 10.19], "O6": [6.42, 7.55, 11.11], "O7": [0.71, 6.9, 3.34], "O8": [3.23, 8.12, 7.2], "O9": [0.74, 7.63, 8.94], "O10": [10.51, 2.65, 7.23], "O11": [6.97, 9.9, 4.93], "O12": [10.38, 9.88, 4.13], "O13": [8.14, 3.71, 7.45], "O14": [9.22, 7.09, 1.08], "O15": [3.57, 2.72, 4.44], "O16": [8.65, 7.45, 4.79], "O17": [3.98, 8.42, 2.37], "O18": [5.56, 3.56, 8.51], "O19": [9.0, 10.28, 1.5], "O20": [3.34, 8.8, 10.35], "O21": [5.9, 2.5, 5.88], "O22": [1.92, 6.29, 5.55], "O23": [2.6, 9.15, 4.46], "O24": [1.3, 2.21, 9.91], "O25": [6.49, 4.95, 4.73], "O26": [5.84, 9.94, 0.78], "O27": [9.66, 2.1, 3.39], "O28": [3.05, 2.8, 7.58], "O29": [10.32, 4.84, 9.75], "O30": [8.89, 2.28, 9.84], "O31": [3.14, 5.52, 3.11], "O32": [10.57, 8.87, 6.55], "O33": [1.15, 9.35, 1.92], "O34": [1.94, 5.27, 8.32], "O35": [4.54, 6.24, 0.67], "O36": [6.33, 1.92, 11.17], "O37": [4.6, 0.31, 3.54], "O38": [4.3, 4.94, 6.59], "O39": [1.01, 3.81, 4.9], "O40": [1.94, 10.29, 8.63], "O41": [1.55, 3.63, 1.38], "O42": [9.92, 10.72, 8.69], "O43": [3.38, 4.0, 10.57], "O44": [7.91, 9.71, 10.26], "O45": [10.13, 5.88, 6.5], "O46": [10.47, 9.08, 10.67], "O47": [4.6, 10.59, 6.8], "O48": [6.67, 6.29, 7.18], "O49": [10.79, 1.36, 0.62], "O50": [6.79, 7.93, 2.67], "O51": [8.1, 8.82, 7.16], "O52": [8.65, 0.95, 5.89], "O53": [4.24, 0.82, 9.42], "O54": [1.63, 6.42, 0.53], "O55": [9.17, 5.02, 3.72], "O56": [5.76, 8.98, 8.79], "O57": [9.34, 3.94, 0.85], "O58": [4.66, 6.38, 8.94], "O59": [1.47, 1.1, 3.34], "O60": [4.83, 7.46, 4.8], "O61": [6.83, 0.99, 8.24], "O62": [3.39, 1.13, 1.27], "O63": [8.62, 7.1, 9.06], "Sn64": [8.69, 1.75, 7.75], "Sn65": [4.8, 8.21, 0.55], "Sn66": [8.45, 3.46, 2.54], "Sn67": [10.47, 0.45, 2.45], "Sn68": [0.3, 7.62, 1.49], "Sn69": [7.52, 6.29, 3.62], "Sn70": [10.86, 5.73, 4.62], "Sn71": [1.47, 1.63, 7.98], "Sn72": [6.08, 0.25, 10.08], "Sn73": [10.66, 3.22, 10.93], "Sn74": [2.84, 7.24, 4.0], "Sn75": [9.73, 8.71, 8.5], "Sn76": [3.09, 5.03, 1.15], "Sn77": [2.69, 2.49, 2.64], "Sn78": [3.8, 9.54, 8.42], "Sn79": [9.28, 0.36, 10.7], "Sn80": [6.56, 6.97, 9.16], "Sn81": [8.96, 9.43, 5.39], "Sn82": [5.5, 9.03, 3.79], "Sn83": [6.33, 4.29, 6.68], "Sn84": [3.76, 4.58, 8.67], "Zn85": [6.49, 9.94, 7.06], "Zn86": [1.63, 7.0, 7.34], "Zn87": [8.45, 6.78, 6.69], "Zn88": [1.22, 9.57, 5.7], "Zn89": [3.29, 12.52, 10.73], "Zn90": [3.48, 0.83, 5.2], "Zn91": [1.49, 9.11, 10.17], "Zn92": [2.88, 10.1, 2.59], "Zn93": [0.2, 2.08, 5.11], "Zn94": [7.9, 8.67, 1.0], "Zn95": [4.91, 1.86, 7.58], "Zn96": [9.08, 5.74, -0.34], "Zn97": [4.62, 6.89, 6.7], "Zn98": [2.78, 4.05, 5.71], "Zn99": [1.08, 5.97, 9.87], "Zn100": [5.31, 3.67, 3.74], "Zn101": [6.99, 3.27, 9.94], "Zn102": [7.03, 1.41, 4.76], "Zn103": [5.46, 1.4, 1.66], "Zn104": [10.04, 4.49, 7.8], "Zn105": [6.26, 5.5, 0.57], "Co106": [0.54, 5.12, 1.59]}}, "gap_in_hse06_ev": 2.51, "gap_in_r2scan_ev": 1.28, "levels": [{"charges": "+4/+3", "above_valence_edge_in_hse06_ev": 0.98, "below_conduction_edge_in_hse06_ev": 1.53, "above_valence_edge_in_r2scan_ev": -0.43, "notes_on_hse06": ["Here a carrier lies mainly on the film's atoms beyond the defect's first neighbours at charge +4, in a trap that the film has anyway or that the defect made."]}, {"charges": "+3/+2", "above_valence_edge_in_hse06_ev": 1.03, "below_conduction_edge_in_hse06_ev": 1.48, "above_valence_edge_in_r2scan_ev": 0.5}, {"charges": "+2/+1", "above_valence_edge_in_hse06_ev": 3.01, "below_conduction_edge_in_hse06_ev": -0.51, "above_valence_edge_in_r2scan_ev": 1.94, "notes_on_hse06": ["Here it lies above the conduction edge, so charge +1 is at best metastable."]}, {"charges": "+1/0", "above_valence_edge_in_hse06_ev": null, "below_conduction_edge_in_hse06_ev": null, "notes_on_hse06": ["Here there is no value, as a carrier is spread over the cell at charge 0."]}], "vertical_levels": [{"from_charge": "+3", "to_charge": "+2", "above_valence_edge_in_hse06_ev": 2.6, "below_conduction_edge_in_hse06_ev": -0.09, "notes_on_hse06": ["Here it lies within the conduction band."]}, {"from_charge": "+1", "to_charge": "+2", "above_valence_edge_in_hse06_ev": 1.22, "below_conduction_edge_in_hse06_ev": 1.29}], "u_by_charge_in_hse06_ev": {"+2": 1.99}, "states_in_hse06": [{"charge": "+4", "unpaired_electrons": 3, "carriers": "some trapped elsewhere in the film", "lowest_of_the_charges_tried_at_fermi_levels": "below 0.98 eV", "formation_energy_in_r2scan_ev": -2.09, "correction_included_in_hse06_ev": 2.24, "bonds_of_the_added_Co": "O at 2.01, O at 2.06, O at 2.07, O at 2.11 Å", "new_bonds_between_anions": ["O9–O32 at 1.42 Å"], "atoms_with_most_spin": [{"atom": "Co106", "spin": 2.74}], "trapped_pairs": [{"what": "two holes, in a new bond", "mainly_on": [{"atom": "O9", "from_the_added_atom_angstrom": 6.3, "bonds": "O at 1.42, Zn at 2.01, Sn at 2.08 Å"}, {"atom": "O32", "from_the_added_atom_angstrom": 5.6, "bonds": "O at 1.42, Zn at 1.97, Sn at 2.12 Å"}]}], "other_minima": [{"uncorrected_energy_over_this_in_hse06_ev": 0.59, "unpaired_electrons": 1}, {"uncorrected_energy_over_this_in_hse06_ev": 1.06, "unpaired_electrons": 3, "carriers": "on or beside the defect"}, {"uncorrected_energy_over_this_in_hse06_ev": 1.13, "unpaired_electrons": 5}], "unpaired_electrons_tried_in_either_method": [1, 3, 5], "starts": {"HSE06": 4, "r²SCAN": 43}, "largest_force_ev_per_angstrom": 0.037, "relaxed_positions_of_atoms_that_moved_over_0.15_angstrom": {"O3": [1.6, 1.08, 6.02], "O7": [0.63, 6.64, 3.18], "O9": [0.21, 8.27, 7.76], "O16": [8.81, 7.39, 4.83], "O23": [2.46, 9.05, 4.18], "O28": [3.05, 2.8, 7.77], "O30": [8.96, 2.62, 9.76], "O32": [10.79, 8.84, 6.23], "O33": [1.09, 9.4, 1.46], "O34": [1.88, 5.5, 8.47], "O36": [6.84, 1.67, 11.02], "O39": [0.85, 4.09, 4.62], "O40": [1.92, 10.38, 8.77], "O41": [1.65, 3.56, 1.46], "O42": [9.84, 10.85, 8.96], "O44": [8.05, 9.63, 10.3], "O45": [10.05, 5.88, 6.68], "O46": [10.89, 8.24, 10.21], "O49": [10.6, 1.47, 0.58], "O51": [8.24, 8.91, 7.18], "O54": [1.68, 6.22, 0.67], "O57": [9.72, 4.1, 1.17], "O59": [1.51, 0.99, 3.19], "O62": [3.5, 1.01, 1.17], "Sn70": [10.65, 6.06, 4.83], "Sn72": [6.08, 0.05, 9.99], "Sn75": [9.41, 8.87, 8.9], "Sn76": [3.23, 4.93, 1.15], "Sn77": [2.86, 2.29, 2.56], "Sn79": [8.77, 0.86, 10.84], "Sn80": [6.45, 6.85, 9.2], "Zn87": [8.43, 6.86, 6.9], "Zn88": [1.32, 9.83, 5.44], "Zn90": [3.68, 1.07, 5.31], "Zn91": [1.46, 9.61, 10.54], "Zn92": [2.83, 9.99, 2.45], "Zn93": [0.23, 2.3, 5.17], "Zn98": [2.78, 4.41, 5.23], "Zn99": [1.04, 6.25, 9.96], "Zn101": [6.99, 3.29, 9.76], "Zn103": [5.59, 1.14, 1.74], "Zn104": [9.92, 4.47, 7.92], "Co106": [0.43, 4.6, 2.66]}}, {"charge": "+3", "unpaired_electrons": 2, "carriers": "on or beside the defect", "lowest_of_the_charges_tried_at_fermi_levels": "above 0.98 eV and below 1.03 eV", "formation_energy_in_r2scan_ev": -2.52, "correction_included_in_hse06_ev": 1.54, "bonds_of_the_added_Co": "O at 1.77, O at 1.81, O at 1.81, O at 2.03, O at 2.14 Å", "atoms_with_most_spin": [{"atom": "Co106", "spin": 1.86}], "other_minima": [{"uncorrected_energy_over_this_in_hse06_ev": 0.16, "unpaired_electrons": 4}, {"uncorrected_energy_over_this_in_hse06_ev": 0.62, "unpaired_electrons": 2, "carriers": "some trapped elsewhere in the film"}, {"uncorrected_energy_over_this_in_hse06_ev": 0.66, "unpaired_electrons": 4}, {"uncorrected_energy_over_this_in_hse06_ev": 1.58, "unpaired_electrons": 4, "carriers": "some away from the defect"}, {"uncorrected_energy_over_this_in_hse06_ev": 1.59, "unpaired_electrons": 2, "carriers": "some away from the defect"}], "unpaired_electrons_tried_in_either_method": [0, 2, 4], "starts": {"HSE06": 6, "r²SCAN": 37}, "largest_force_ev_per_angstrom": 0.049, "relaxed_positions_of_atoms_that_moved_over_0.15_angstrom": {"O2": [3.88, 4.17, 2.54], "O4": [7.39, 5.27, 2.21], "O7": [-0.22, 6.71, 3.15], "O14": [9.48, 6.99, 0.79], "O15": [3.51, 2.54, 4.54], "O16": [8.33, 7.4, 4.8], "O17": [4.05, 8.65, 2.35], "O22": [1.86, 6.62, 5.27], "O23": [2.75, 9.39, 4.56], "O25": [6.48, 4.8, 4.75], "O27": [9.54, 1.98, 3.47], "O31": [2.24, 6.56, 2.5], "O33": [1.25, 9.34, 2.09], "O34": [2.0, 5.29, 8.07], "O35": [4.64, 6.29, 0.96], "O37": [4.7, 0.46, 3.44], "O39": [1.19, 3.82, 4.74], "O41": [1.43, 3.79, 1.35], "O46": [10.61, 9.08, 10.73], "O50": [6.82, 8.01, 2.52], "O54": [1.66, 6.45, 0.12], "O55": [9.34, 4.81, 3.66], "O57": [9.32, 4.02, 1.01], "O60": [5.07, 7.45, 4.54], "O62": [3.41, 1.53, 1.41], "O63": [8.6, 7.12, 8.91], "Sn66": [8.37, 3.33, 2.62], "Sn68": [0.64, 7.61, 1.41], "Sn69": [6.89, 6.46, 3.83], "Sn74": [3.05, 7.57, 3.95], "Sn76": [2.99, 5.2, 1.05], "Sn77": [2.47, 2.76, 2.81], "Sn82": [5.67, 9.26, 3.55], "Zn86": [1.7, 7.09, 7.2], "Zn90": [3.46, 0.66, 5.21], "Zn91": [1.54, 8.98, 10.04], "Zn92": [2.94, 10.38, 2.5], "Zn96": [9.13, 5.82, -0.76], "Zn98": [2.81, 3.77, 5.92], "Zn99": [1.02, 5.88, 9.57], "Zn100": [5.19, 3.42, 4.02], "Co106": [-1.4, 5.68, 2.34]}}, {"charge": "+2", "unpaired_electrons": 3, "carriers": "on or beside the defect", "lowest_of_the_charges_tried_at_fermi_levels": "above 1.03 eV", "formation_energy_in_r2scan_ev": -2.02, "correction_included_in_hse06_ev": 0.82, "bonds_of_the_added_Co": "O at 2.02, O at 2.06, O at 2.15, O at 2.24, O at 2.26, O at 2.29 Å", "atoms_with_most_spin": [{"atom": "Co106", "spin": 2.73}], "other_minima": [{"uncorrected_energy_over_this_in_hse06_ev": 0.07, "unpaired_electrons": 3}, {"uncorrected_energy_over_this_in_hse06_ev": 0.21, "unpaired_electrons": 3}], "unpaired_electrons_tried_in_either_method": [1, 3], "starts": {"HSE06": 3, "r²SCAN": 17}, "largest_force_ev_per_angstrom": 0.041, "relaxed_positions_of_atoms_that_moved_over_0.15_angstrom": {"O2": [4.29, 3.68, 2.02], "O7": [0.48, 6.78, 3.17], "O14": [9.33, 6.89, 1.02], "O16": [8.78, 7.37, 4.73], "O19": [9.39, 9.73, 1.57], "O22": [1.77, 6.6, 5.5], "O31": [2.96, 5.63, 3.08], "O33": [1.31, 9.45, 1.92], "O39": [0.98, 3.98, 5.0], "O41": [1.43, 3.72, 1.44], "O44": [7.86, 9.76, 10.46], "O49": [10.58, 1.37, 0.69], "O54": [1.39, 6.34, 0.61], "O55": [9.3, 4.99, 3.54], "O57": [9.48, 3.97, 0.95], "Sn68": [0.15, 7.94, 1.46], "Sn70": [10.79, 5.9, 4.74], "Zn93": [0.31, 2.17, 5.0], "Zn96": [9.08, 5.8, -0.58], "Co106": [-0.02, 5.2, 2.02]}}, {"charge": "+1", "unpaired_electrons": 2, "carriers": "on or beside the defect", "formation_energy_in_r2scan_ev": -0.08, "correction_included_in_hse06_ev": 0.3, "bonds_of_the_added_Co": "O at 1.96, O at 2.00, O at 2.02, O at 2.34, Sn at 2.53 Å", "atoms_with_most_spin": [{"atom": "Co106", "spin": 2.23}, {"atom": "Sn77", "spin": -0.13, "from_the_added_atom_angstrom": 2.5, "bonds": "O at 1.99, O at 2.02, O at 2.03, O at 2.06, O at 2.25, Co at 2.53 Å"}], "other_minima": [{"uncorrected_energy_over_this_in_hse06_ev": -0.4, "unpaired_electrons": 2, "carriers": "some away from the defect"}, {"uncorrected_energy_over_this_in_hse06_ev": -0.21, "unpaired_electrons": 2, "carriers": "some away from the defect"}, {"uncorrected_energy_over_this_in_hse06_ev": -0.2, "unpaired_electrons": 4, "carriers": "some away from the defect"}], "unpaired_electrons_tried_in_either_method": [0, 2, 4], "starts": {"HSE06": 5, "r²SCAN": 24}, "largest_force_ev_per_angstrom": 0.015, "relaxed_positions_of_atoms_that_moved_over_0.15_angstrom": {"O7": [0.62, 6.74, 3.24], "O16": [8.8, 7.37, 4.8], "O22": [1.71, 6.59, 5.53], "O31": [2.95, 5.57, 3.03], "O35": [4.61, 6.27, 0.81], "O39": [0.93, 4.06, 4.95], "O41": [1.52, 3.72, 1.24], "O45": [10.03, 5.92, 6.68], "Sn70": [10.62, 6.05, 4.81], "Zn87": [8.37, 6.83, 6.81], "Zn93": [0.15, 2.22, 5.18], "Zn98": [2.77, 3.9, 5.79], "Co106": [1.24, 4.49, 3.06]}}, {"charge": "0", "unpaired_electrons": 3, "carriers": "some spread over the cell", "bonds_of_the_added_Co": "O at 2.00, O at 2.04, O at 2.07, O at 2.11, O at 2.28 Å", "atoms_with_most_spin": [{"atom": "Co106", "spin": 2.73}], "other_minima": [{"uncorrected_energy_over_this_in_hse06_ev": 0.09, "unpaired_electrons": 3}, {"uncorrected_energy_over_this_in_hse06_ev": 0.29, "unpaired_electrons": 3}, {"uncorrected_energy_over_this_in_hse06_ev": 0.39, "unpaired_electrons": 1}], "unpaired_electrons_tried_in_either_method": [1, 3], "starts": {"HSE06": 5, "r²SCAN": 20}, "largest_force_ev_per_angstrom": 0.03, "relaxed_positions_of_atoms_that_moved_over_0.15_angstrom": {"O7": [0.57, 6.6, 3.15], "O16": [8.82, 7.37, 4.78], "O22": [1.8, 6.43, 5.51], "O28": [3.1, 2.73, 7.76], "O39": [0.85, 4.08, 4.6], "O45": [10.05, 5.93, 6.68], "O57": [9.68, 4.02, 1.14], "Sn70": [10.63, 6.04, 4.8], "Sn77": [2.83, 2.39, 2.57], "Zn93": [0.36, 2.23, 4.99], "Zn96": [9.09, 5.87, -0.47], "Zn98": [2.78, 4.47, 5.2], "Co106": [0.32, 4.62, 2.62]}}]}